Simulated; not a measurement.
{"formula": "CaFeV(P2O7)2", "space_group": "P1", "property": "dielectric response", "method": {"name": "r²SCAN+U (U = 2.5 eV on Fe and 1 eV on V) finite displacements for the vibrations and the Born charges, by forces and Berry phases, and HSE06 perturbation theory for the electronic permittivity, at 0 K, in its magnetic order", "program": "dft", "known_error": "In our tests of this method on magnetic insulators in which HSE06 gave a value, most of them with a U, the electronic permittivity was typically 5% from the measured one (12 crystals, whose mean errors reached 10%), and the static one typically 7% (15, many measured at room temperature, whose mean errors reached 21%)."}, "notes": ["Perturbation theory here doesn't take r²SCAN with spin, so the electronic permittivity is HSE06's, on the same structure.", "The indices and the reflectance, at normal incidence, hold well below the gap and above the vibrations, and the polarisability is by Clausius and Mossotti's relation. A single permittivity is a mean over directions, and the single index and the reflectance follow from the mean electronic permittivity. The principal indices are listed lowest first, and the birefringence is their spread.", "Tensors have x along a and y in the plane of a and b, and a Born tensor is that of the atom at its site's listed position, with a row for each direction of the field. An element's sites are numbered in the structure's order.", "The listed frequencies are harmonic, at Γ and transverse, with each degenerate set given once. Stability away from Γ wasn't calculated.", "The static permittivity is for a cell that keeps its shape, so it leaves out any part from a piezoelectric strain.", "The remaining notes are on the crystal's structure and ground state.", "In our tests on oxides, the gap in r²SCAN with a U missed measured ones by 0.5 eV on average, and was about as often too wide as too narrow.", "r²SCAN+U can choose the wrong magnetic order, or give one to a crystal that really has none."], "caution": "Some of these results are doubtful; see the notes after them.", "values": {"static_permittivity": 8.17, "electronic_permittivity": 2.9, "ionic_permittivity": 5.27, "refractive_index": 1.7, "principal_refractive_indices": [1.676, 1.689, 1.739], "birefringence": 0.062, "reflectance_below_the_gap": 0.067, "electronic_polarisability_Å3_per_formula_unit": 24.3, "static_permittivity_tensor": [[8.59, -0.02, -0.13], [-0.02, 6.94, -0.49], [-0.13, -0.49, 8.97]], "electronic_permittivity_tensor": [[2.97, 0.04, -0.08], [0.04, 2.83, 0], [-0.08, 0, 2.89]], "born_charges_e": [{"site": "Ca", "mean": 2.45, "tensor": [[2.17, -0.02, -0.16], [0.03, 2.61, 0.17], [0.04, 0.02, 2.57]]}, {"site": "Fe", "mean": 3.87, "tensor": [[4.19, -0.05, 0.26], [0.08, 3.36, -0.19], [-0.86, -0.17, 4.07]]}, {"site": "V", "mean": 3.83, "tensor": [[4.26, 0.04, -0.8], [0.09, 3.68, -0.48], [0.13, -0.22, 3.55]]}, {"site": "P1", "mean": 4.01, "tensor": [[4.12, 0.41, 0.17], [-0.06, 4.41, -0.11], [-0.41, -0.66, 3.5]]}, {"site": "P2", "mean": 3.89, "tensor": [[4.14, 0.38, 0.07], [0.37, 3.56, -0.89], [-0.44, -0.86, 3.96]]}, {"site": "P3", "mean": 3.93, "tensor": [[4.24, -0.16, -0.34], [-0.08, 3.82, 0.63], [0.15, 0.95, 3.74]]}, {"site": "P4", "mean": 3.88, "tensor": [[4.16, 0.18, -0.38], [-0.22, 3.81, 0.68], [0.25, 0.47, 3.66]]}, {"site": "O1", "mean": -1.74, "tensor": [[-1.41, -0.42, 0.54], [-0.4, -1.42, 0.76], [0.67, 0.74, -2.38]]}, {"site": "O2", "mean": -1.89, "tensor": [[-2.17, 0.36, -0.81], [0.33, -1.73, 0.13], [-0.75, 0.2, -1.76]]}, {"site": "O3", "mean": -1.87, "tensor": [[-2.35, -0.79, -0.05], [-0.77, -1.48, -0.18], [-0.18, -0.25, -1.78]]}, {"site": "O4", "mean": -1.81, "tensor": [[-1.31, 0.71, 0.16], [0.73, -2.96, -0.42], [0.26, -0.57, -1.17]]}, {"site": "O5", "mean": -1.86, "tensor": [[-1.51, 0.59, -0.18], [0.58, -2.54, 0.25], [-0.29, 0.43, -1.53]]}, {"site": "O6", "mean": -1.87, "tensor": [[-2.36, -0.91, 0.8], [-0.95, -1.67, 0.69], [0.84, 0.67, -1.57]]}, {"site": "O7", "mean": -1.71, "tensor": [[-2.15, 0.37, 0.89], [0.39, -1.17, -0.29], [0.82, -0.26, -1.83]]}, {"site": "O8", "mean": -1.78, "tensor": [[-1.61, -0.02, -0.54], [-0.06, -1.53, -0.44], [-0.69, -0.45, -2.21]]}, {"site": "O9", "mean": -1.85, "tensor": [[-2.34, 0.76, 0.84], [0.76, -1.39, -0.65], [0.87, -0.64, -1.84]]}, {"site": "O10", "mean": -1.84, "tensor": [[-1.21, -0.38, -0.16], [-0.31, -2.51, -1.33], [-0.25, -1.07, -1.79]]}, {"site": "O11", "mean": -1.89, "tensor": [[-2.7, -0.62, 0.93], [-0.48, -1.34, 0.37], [0.96, 0.48, -1.64]]}, {"site": "O12", "mean": -1.84, "tensor": [[-2.67, -0.56, -0.53], [-0.42, -1.13, -0.3], [-0.6, -0.29, -1.73]]}, {"site": "O13", "mean": -1.94, "tensor": [[-2.35, 0.44, -0.8], [0.69, -1.71, 0.52], [-0.79, 0.31, -1.78]]}, {"site": "O14", "mean": -1.96, "tensor": [[-1.14, -0.3, 0.09], [-0.3, -2.69, 1.07], [0.27, 1.19, -2.04]]}], "infrared_active_frequencies_cm-1": [70, 113, 120, 140, 147, 160, 173, 175, 189, 194, 204, 209, 213, 223, 238, 243, 252, 260, 278, 289, 294, 300, 330, 336, 356, 372, 383, 394, 414, 425, 448, 458, 489, 493, 505, 523, 532, 534, 549, 563, 585, 603, 613, 624, 729, 767, 849, 941, 990, 1012, 1027, 1029, 1042, 1082, 1089, 1105, 1128, 1157, 1175, 1256], "permittivity_that_each_adds": [0.42, 0.37, 0.1, 0.12, 0.1, 0.05, 0.12, 0.07, 0.12, 0.05, 0.18, 0.14, 0.04, 0.18, 0.07, 0.09, 0.05, 0.06, 0.26, 0.07, 0.02, 0.36, 0.45, 0.04, 0.08, 0.04, 0.04, 0.19, 0.02, 0.03, 0.05, 0.01, 0.01, 0.0, 0.15, 0.04, 0.0, 0.12, 0.03, 0.03, 0.02, 0.02, 0.01, 0.04, 0.04, 0.0, 0.1, 0.05, 0.06, 0.06, 0.03, 0.01, 0.07, 0.05, 0.07, 0.01, 0.1, 0.06, 0.06, 0.01], "other_optical_frequencies_cm-1": [], "highest_polar_longitudinal_frequency_cm-1": 1283}, "structure": {"cell": {"a": 4.842, "b": 7.149, "c": 7.947, "alpha": 89.17, "beta": 88.82, "gamma": 73.11}, "sites": [["Ca", "1a", -0.0103, -0.0062, 0.0139], ["Fe", "1a", 0.012, 0.0052, 0.5646], ["V", "1a", 0.5688, 0.4749, 0.0732], ["P", "1a", 0.025, 0.6168, 0.8318], ["P", "1a", 0.1817, 0.2548, 0.2743], ["P", "1a", 0.4067, 0.2294, 0.7636], ["P", "1a", 0.5721, 0.8573, 0.3305], ["O", "1a", 0.0679, 0.2372, 0.4486], ["O", "1a", 0.1903, 0.6453, 0.9895], ["O", "1a", 0.1914, 0.1093, 0.7774], ["O", "1a", 0.235, 0.4529, 0.7198], ["O", "1a", 0.3642, 0.0345, 0.2143], ["O", "1a", 0.3749, 0.3855, 0.2626], ["O", "1a", 0.4009, 0.8448, 0.4887], ["O", "1a", 0.5454, 0.231, 0.9355], ["O", "1a", 0.6236, 0.1678, 0.6238], ["O", "1a", 0.6334, 0.6902, 0.2104], ["O", "1a", 0.7598, 0.5554, 0.8751], ["O", "1a", 0.8453, 0.9192, 0.3553], ["O", "1a", 0.9497, 0.293, 0.1392], ["O", "1a", 0.9527, 0.8107, 0.738]], "relaxed_in": "r²SCAN+U (U = 2.5 eV on Fe and 1 eV on V)", "starting_structure": "a calculated one from the Alexandria database"}, "ground_state": {"method": "r²SCAN+U", "program": "dft", "energy_above_hull_meV_per_atom": 18, "magnetic_order": "ferrimagnetic", "kind_of_order_is_decided_in_this_method": false}, "notes_on_the_results": {"notes": ["Of the 5.27 that the ions add to the mean permittivity, 0.45 comes from the vibration at 330 cm⁻¹ (kinetic energy 54% O and 40% V). The lowest vibration that adds 0.1 or more is at 70 cm⁻¹ (64% O and 23% P), and adds 0.42. The polar vibrations' mean frequency, weighted by what each adds and taken over inverse squares, is 171 cm⁻¹.", "The lowest optical vibration's kinetic energy is 64% O and 23% P, and the highest one's 59% O and 41% P.", "Where the gap without exact exchange is narrow or closed, as it is here, HSE06's electronic permittivity can be far off.", "For comparison, the crystal was relaxed again and calculated wholly in PBEsol, with a U of 3.5 eV on Fe and 2.4 eV on V. Its volume there is 0.5% larger. Its gap on the k-mesh is then 0.95 eV. That gives a mean electronic permittivity of 3.43 and a static one of 9.01, with the lowest vibration at 65 cm⁻¹. That relaxation, and any run in PBEsol with phonons or Berry phases, count in this record's times, but not in its values.", "The remaining notes are on the crystal's structure and ground state.", "The magnetic order is undecided, since the lowest states are too close to rank with confidence."]}, "run_times": {"this_property": ["r²SCAN+U finite-difference Γ-point phonons with their ground state (21 atoms, 96 k-points, spin-polarised): 3.5 h on 16 vCPUs (Intel Xeon).", "r²SCAN+U single point with Berry-phase polarisation, 127 runs (21 atoms, 240 k-points, spin-polarised): 40 s to 4.2 min each on 16 vCPUs, summing to 3.8 h.", "HSE06 single point (21 atoms, 36 k-points, spin-polarised): 16 min on 16 vCPUs (Intel Xeon).", "HSE06 DFPT permittivity and Born charges with their ground state (21 atoms, 36 k-points, further k-points of its own for the field's response, spin-polarised): 9.5 min on 32 vCPUs (Intel Xeon).", "PBEsol+U single point, 4 runs (21 atoms, spin-polarised): from 25 s (24 k-points, light settings) to 68 s (45 k-points) on 4 vCPUs (Intel Xeon), summing to 2.9 min.", "PBEsol+U single point, 2 runs (21 atoms, spin-polarised): 63 s (160 k-points) and 73 s (192 k-points) on 16 vCPUs (Intel Xeon).", "PBEsol+U search for the lowest filling of the orbitals, 2 runs (21 atoms, 12 k-points, spin-polarised, light settings): 36 to 69 s each on 4 vCPUs (Intel Xeon).", "PBEsol+U relaxation, 2 runs (21 atoms, spin-polarised): 33 s (45 k-points, 7 steps) and 40 s (72 k-points, 2 steps) on 16 vCPUs (Intel Xeon).", "PBEsol+U single point with band energies, 3 runs (21 atoms, 160 k-points, spin-polarised): from 64 s (bands at 15 k-points) to 89 s (bands at 282 k-points) on 16 vCPUs (Intel Xeon), summing to 3.7 min.", "PBEsol+U DFPT Γ-point phonons, permittivity and Born charges with their ground state (21 atoms, 96 k-points, further k-points of its own for the field's response, spin-polarised): 23 min on 16 vCPUs (Intel Xeon).", "Together these used 135 vCPU-hours."]}}